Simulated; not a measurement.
{"formula": "CoTaNbO6", "space_group": "P4_2nm", "property": "a calculation that gave no result", "of": {"calculation": "magnetocrystalline anisotropy", "settings": {"functional": "r2SCAN", "self-consistent": false}}, "method": {"name": "magnetocrystalline anisotropy, for the crystal as relaxed in r²SCAN+U (U = 2.3 eV on Co)", "program": "dft"}, "notes": ["The remaining notes are on the crystal's structure and ground state.", "In our tests on oxides, the gap in r²SCAN with a U missed measured ones by 0.5 eV on average, and was about as often too wide as too narrow.", "r²SCAN+U can choose the wrong magnetic order, or give one to a crystal that really has none."], "structure": {"cell": {"a": 4.751, "c": 9.152}, "sites": [["Co", "2a", 0, 0, 0], ["Ta", "2a", 0, 0, 0.3314], ["Nb", "2a", 0, 0, 0.6694], ["O", "4c", 0.1889, 0.1889, 0.4997], ["O", "4c", 0.2042, 0.2042, 0.1765], ["O", "4c", 0.2047, 0.2047, 0.8236]], "relaxed_in": "r²SCAN+U (U = 2.3 eV on Co)", "starting_structure": "a calculated one from the Alexandria database"}, "ground_state": {"method": "r²SCAN+U", "program": "dft", "energy_above_hull_meV_per_atom": 12, "magnetic_order": "antiferromagnetic"}, "notes_on_the_results": {"notes": ["The anisotropy is not settled, since the spins' response to spin–orbit coupling comes out unstable. An unstable response may be the method's fault, or the calculated collinear order may be no minimum."]}, "run_times": {"this_calculation": ["r²SCAN single point with force-theorem magnetic anisotropy, stopped by an error, 3 runs (36 atoms, 45 k-points, spin-polarised): 2.6 to 3.8 min each on 16 vCPUs (AMD EPYC), summing to 9.1 min."]}}